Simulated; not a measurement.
{"material": "Ge/ZnSe₀.₈₁₂₅Te₀.₁₈₇₅ on Ge(110)", "family": "junctions between semiconductors of different families", "design": {"substrate": "Ge", "face": "110", "first": "Ge", "second": "ZnSe0.8125Te0.1875"}, "junction": "Ge/ZnSe₀.₈₁₂₅Te₀.₁₈₇₅ on Ge(110)", "substrate": "Ge", "face": "110", "method": "VASP. Each layer is strained to the substrate's lattice and relaxed in r²SCAN+rVV10. Its band edges are HSE06's, plus the shift that spin–orbit coupling gives the valence edge in r²SCAN. A superlattice of the two, relaxed in r²SCAN, lines them up. An alloy's conduction edge is the centre of its lowest unfolded valley. Its valence edge comes from the centre of its cell's three top levels, split again by the standard three-band formula, with its parents' calculated splitting under this strain and the cell's own strength of spin–orbit coupling.", "check_against_measurements": {"summary": "Against 14 measured junctions between families, the barrier for holes missed by 0.38 eV on average and by up to 0.75. Ten have germanium or its tin alloy as one side, six of them from one laboratory, and all ten steps came out too large in size. Only two join a III–V to a II–VI, and both came out about 0.2 eV too small. The other two, with silicon and copper chloride, came out 0.6 eV too small, and silicon-rich layers were left out of these rules after that was seen. Ten were measured on (001), where the offset depends on the interface's make-up, and all were calculated on (110). Barriers for electrons missed by 0.34 on average, their changes were no better than predicting none, and the gaps weren't scored.", "properties": {"barrier for holes": {"bar": "missed, with values 0.38 eV off on average against a bar of 0.34, though its error in a change is 0.17 where predicting no change has 0.49", "least_change_taken_as_resolved": "0.65 eV"}}, "failed": {"barrier for electrons": "an error in a change of 0.34 eV, against a bar of 0.17 and 0.33 for predicting no change"}}, "limits": "The atoms are at rest and the interfaces abrupt. Each layer is taken as coherent and uniform, whether or not it could be grown so. This method's gaps are mostly too small, by up to about 0.3 eV in cubic III–V compounds, 0.5 in cubic II–VI ones and 0.9 in ZnO, so it can close a narrow gap that is really open. Real interfaces between families mix and dope each other, which is left out. Against the centre of the top levels in cells of 256 atoms, in r²SCAN without spin–orbit coupling, an alloy's valence edge was mostly within 0.04 eV, but up to 0.12 too low in alloys of very unlike anions, whose highest, partly localised level lay up to 0.18 above it. The small cell also mixes the valleys, so the conduction edge can lie 0.3 eV above the cell's lowest level, and is then uncertain by about 0.1.", "definition": "A barrier is the step in energy that a carrier meets in passing from the first layer into the second, as the mean of the superlattice's two interfaces. For electrons it is the second layer's conduction edge less the first's, and for holes the first layer's valence edge less the second's.", "barriers_eV": {"HSE06": {"electrons": 0.142, "holes": 1.213}, "HSE06 with spin–orbit coupling": {"electrons": 0.142, "holes": 1.161}}, "alignment_as_calculated": "of type I, with both carriers in the first layer, though its smaller barrier is near enough to zero for the method's error to change the type", "first_layer": {"material": "Ge", "cell": "four atoms", "unstrained_a_by_Vegards_law_A": 5.65, "mean_strain_in_plane_percent": 0.0, "strain_along_growth_axis_percent": -0.0, "mean_tensile_stress_in_plane_GPa": -0.1, "mean_bond_lengths_A": {"Ge–Ge": 2.447}, "band_gap_eV": {"HSE06": 0.812, "HSE06 with spin–orbit coupling": 0.716}, "HSE06_valleys_above_conduction_edge_eV": {"L": [-0.0, -0.0, 0.0, 0.0], "Γ": [0.09], "Δ": [0.24, 0.24, 0.24], "X": [0.44, 0.44, 0.44]}, "r2SCAN_splitting_of_top_two_valence_bands_eV": 0.0, "structure_before_relaxing": {"cell_A": [[3.995, 0.0, 0.0], [0.0, 5.65, 0.0], [0.0, 0.0, 3.995]], "symbols": ["Ge", "Ge", "Ge", "Ge"], "positions_A": [[0.0, 0.0, 0.999], [0.0, 1.412, 2.996], [1.998, 2.825, 2.996], [1.998, 4.238, 0.999]]}, "structure_after_relaxing": {"cell_A": [[3.995, 0.0, 0.0], [0.0, 5.65, 0.0], [0.0, 0.0, 3.995]], "symbols": ["Ge", "Ge", "Ge", "Ge"], "positions_A": [[0.0, 0.0, 0.999], [0.0, 1.412, 2.996], [1.998, 2.825, 2.996], [1.998, 4.238, 0.999]]}}, "second_layer": {"material": "ZnSe0.8125Te0.1875", "cell": "one special quasirandom structure of 32 atoms", "unstrained_a_by_Vegards_law_A": 5.73, "mean_strain_in_plane_percent": -1.4, "strain_along_growth_axis_percent": 1.11, "mean_tensile_stress_in_plane_GPa": -1.7, "mean_bond_lengths_A": {"Zn–Se": 2.443, "Zn–Te": 2.58}, "band_gap_eV": {"HSE06": 2.167, "HSE06 with spin–orbit coupling": 2.02}, "HSE06_valleys_above_conduction_edge_eV": {"Γ": [0.0], "L": [1.19, 1.19, 0.96, 0.96], "X": [1.27, 1.27, 1.1], "Δ": [1.38, 1.38, 1.21]}, "splitting_of_top_two_valence_bands_from_its_parents_under_this_strain_eV": 0.094, "small_cells_own_highest_level_above_the_valence_edge_eV": 0.115, "structure_before_relaxing": {"cell_A": [[7.99, 0.0, 0.0], [0.0, 11.3, 0.0], [0.0, 0.0, 8.172]], "symbols": ["Zn", "Se", "Zn", "Se", "Zn", "Se", "Zn", "Se", "Zn", "Se", "Zn", "Se", "Zn", "Se", "Zn", "Te", "Zn", "Se", "Zn", "Se", "Zn", "Se", "Zn", "Te", "Zn", "Se", "Zn", "Se", "Zn", "Se", "Zn", "Te"], "positions_A": [[0.0, 0.0, 1.022], [0.0, 1.412, 3.065], [1.998, 2.825, 3.065], [1.998, 4.238, 1.022], [0.0, 0.0, 5.108], [0.0, 1.412, 7.151], [1.998, 2.825, 7.151], [1.998, 4.238, 5.108], [0.0, 5.65, 1.022], [0.0, 7.062, 3.065], [1.998, 8.475, 3.065], [1.998, 9.888, 1.022], [0.0, 5.65, 5.108], [0.0, 7.062, 7.151], [1.998, 8.475, 7.151], [1.998, 9.888, 5.108], [3.995, 0.0, 1.022], [3.995, 1.412, 3.065], [5.993, 2.825, 3.065], [5.993, 4.238, 1.022], [3.995, 0.0, 5.108], [3.995, 1.412, 7.151], [5.993, 2.825, 7.151], [5.993, 4.238, 5.108], [3.995, 5.65, 1.022], [3.995, 7.062, 3.065], [5.993, 8.475, 3.065], [5.993, 9.888, 1.022], [3.995, 5.65, 5.108], [3.995, 7.062, 7.151], [5.993, 8.475, 7.151], [5.993, 9.888, 5.108]]}, "structure_after_relaxing": {"cell_A": [[7.99, 0.0, 0.0], [0.0, 11.3, 0.0], [0.0, 0.0, 8.193]], "symbols": ["Zn", "Se", "Zn", "Se", "Zn", "Se", "Zn", "Se", "Zn", "Se", "Zn", "Se", "Zn", "Se", "Zn", "Te", "Zn", "Se", "Zn", "Se", "Zn", "Se", "Zn", "Te", "Zn", "Se", "Zn", "Se", "Zn", "Se", "Zn", "Te"], "positions_A": [[0.012, -0.017, 1.024], [0.021, 1.428, 3.017], [1.998, 2.868, 3.055], [1.998, 4.225, 1.024], [0.001, 0.185, 5.121], [0.021, 1.428, 7.225], [1.998, 2.868, 7.187], [1.998, 4.223, 5.121], [0.006, 5.614, 1.024], [0.013, 7.02, 3.026], [1.998, 8.428, 2.97], [1.998, 9.876, 1.024], [0.087, 5.733, 5.121], [0.013, 7.02, 7.215], [1.998, 8.428, 7.272], [1.998, 9.873, 5.121], [3.983, -0.017, 1.024], [3.974, 1.428, 3.017], [5.993, 2.781, 2.969], [5.993, 4.23, 1.024], [3.994, 0.185, 5.121], [3.974, 1.428, 7.225], [5.993, 2.781, 7.273], [5.993, 4.218, 5.121], [3.989, 5.614, 1.024], [3.982, 7.02, 3.026], [5.993, 8.412, 2.981], [5.993, 9.877, 1.024], [3.909, 5.733, 5.121], [3.982, 7.02, 7.215], [5.993, 8.412, 7.26], [5.993, 9.875, 5.121]]}}, "superlattice_before_relaxing": {"cell_A": [[7.99, 0.0, 0.0], [0.0, 11.3, 0.0], [0.0, 0.0, 32.367]], "symbols": ["Ge", "Ge", "Ge", "Ge", "Ge", "Ge", "Ge", "Ge", "Ge", "Ge", "Ge", "Ge", "Ge", "Ge", "Ge", "Ge", "Ge", "Ge", "Ge", "Ge", "Ge", "Ge", "Ge", "Ge", "Ge", "Ge", "Ge", "Ge", "Ge", "Ge", "Ge", "Ge", "Ge", "Ge", "Ge", "Ge", "Ge", "Ge", "Ge", "Ge", "Ge", "Ge", "Ge", "Ge", "Ge", "Ge", "Ge", "Ge", "Ge", "Ge", "Ge", "Ge", "Ge", "Ge", "Ge", "Ge", "Ge", "Ge", "Ge", "Ge", "Ge", "Ge", "Ge", "Ge", "Zn", "Se", "Zn", "Se", "Zn", "Se", "Zn", "Se", "Zn", "Se", "Zn", "Se", "Zn", "Se", "Zn", "Te", "Zn", "Se", "Zn", "Se", "Zn", "Se", "Zn", "Te", "Zn", "Se", "Zn", "Se", "Zn", "Se", "Zn", "Te", "Zn", "Se", "Zn", "Se", "Zn", "Se", "Zn", "Se", "Zn", "Se", "Zn", "Se", "Zn", "Se", "Zn", "Te", "Zn", "Se", "Zn", "Se", "Zn", "Se", "Zn", "Te", "Zn", "Se", "Zn", "Se", "Zn", "Se", "Zn", "Te"], "positions_A": [[7.99, 0.0, 0.999], [7.99, 1.412, 2.996], [1.998, 2.825, 2.996], [1.998, 4.238, 0.999], [7.99, 0.0, 4.994], [7.99, 1.412, 6.992], [1.998, 2.825, 6.992], [1.998, 4.238, 4.994], [7.99, 0.0, 8.989], [7.99, 1.412, 10.987], [1.998, 2.825, 10.987], [1.998, 4.238, 8.989], [7.99, 0.0, 12.984], [7.99, 1.412, 14.982], [1.998, 2.825, 14.982], [1.998, 4.238, 12.984], [7.99, 5.65, 0.999], [7.99, 7.062, 2.996], [1.998, 8.475, 2.996], [1.998, 9.888, 0.999], [7.99, 5.65, 4.994], [7.99, 7.062, 6.992], [1.998, 8.475, 6.992], [1.998, 9.888, 4.994], [7.99, 5.65, 8.989], [7.99, 7.062, 10.987], [1.998, 8.475, 10.987], [1.998, 9.888, 8.989], [7.99, 5.65, 12.984], [7.99, 7.062, 14.982], [1.998, 8.475, 14.982], [1.998, 9.888, 12.984], [3.995, 0.0, 0.999], [3.995, 1.412, 2.996], [5.993, 2.825, 2.996], [5.993, 4.238, 0.999], [3.995, 0.0, 4.994], [3.995, 1.412, 6.992], [5.993, 2.825, 6.992], [5.993, 4.238, 4.994], [3.995, 0.0, 8.989], [3.995, 1.412, 10.987], [5.993, 2.825, 10.987], [5.993, 4.238, 8.989], [3.995, 0.0, 12.984], [3.995, 1.412, 14.982], [5.993, 2.825, 14.982], [5.993, 4.238, 12.984], [3.995, 5.65, 0.999], [3.995, 7.062, 2.996], [5.993, 8.475, 2.996], [5.993, 9.888, 0.999], [3.995, 5.65, 4.994], [3.995, 7.062, 6.992], [5.993, 8.475, 6.992], [5.993, 9.888, 4.994], [3.995, 5.65, 8.989], [3.995, 7.062, 10.987], [5.993, 8.475, 10.987], [5.993, 9.888, 8.989], [3.995, 5.65, 12.984], [3.995, 7.062, 14.982], [5.993, 8.475, 14.982], [5.993, 9.888, 12.984], [0.012, 11.283, 17.005], [0.021, 1.428, 18.997], [1.998, 2.868, 19.035], [1.998, 4.225, 17.005], [0.001, 0.185, 21.101], [0.021, 1.428, 23.205], [1.998, 2.868, 23.167], [1.998, 4.223, 21.101], [0.006, 5.614, 17.005], [0.013, 7.02, 19.007], [1.998, 8.428, 18.95], [1.998, 9.876, 17.005], [0.087, 5.733, 21.101], [0.013, 7.02, 23.196], [1.998, 8.428, 23.252], [1.998, 9.873, 21.101], [3.983, 11.283, 17.005], [3.974, 1.428, 18.997], [5.993, 2.781, 18.949], [5.993, 4.23, 17.005], [3.994, 0.185, 21.101], [3.974, 1.428, 23.205], [5.993, 2.781, 23.253], [5.993, 4.218, 21.101], [3.989, 5.614, 17.005], [3.982, 7.02, 19.007], [5.993, 8.412, 18.962], [5.993, 9.877, 17.005], [3.909, 5.733, 21.101], [3.982, 7.02, 23.196], [5.993, 8.412, 23.241], [5.993, 9.875, 21.101], [0.012, 11.283, 25.198], [0.021, 1.428, 27.191], [1.998, 2.868, 27.229], [1.998, 4.225, 25.198], [0.001, 0.185, 29.295], [0.021, 1.428, 31.399], [1.998, 2.868, 31.361], [1.998, 4.223, 29.295], [0.006, 5.614, 25.198], [0.013, 7.02, 27.2], [1.998, 8.428, 27.144], [1.998, 9.876, 25.198], [0.087, 5.733, 29.295], [0.013, 7.02, 31.389], [1.998, 8.428, 31.446], [1.998, 9.873, 29.295], [3.983, 11.283, 25.198], [3.974, 1.428, 27.191], [5.993, 2.781, 27.143], [5.993, 4.23, 25.198], [3.994, 0.185, 29.295], [3.974, 1.428, 31.399], [5.993, 2.781, 31.447], [5.993, 4.218, 29.295], [3.989, 5.614, 25.198], [3.982, 7.02, 27.2], [5.993, 8.412, 27.155], [5.993, 9.877, 25.198], [3.909, 5.733, 29.295], [3.982, 7.02, 31.389], [5.993, 8.412, 31.434], [5.993, 9.875, 29.295]]}, "superlattice_after_relaxing": {"cell_A": [[7.99, 0.0, 0.0], [0.0, 11.3, 0.0], [0.0, 0.0, 32.367]], "symbols": ["Ge", "Ge", "Ge", "Ge", "Ge", "Ge", "Ge", "Ge", "Ge", "Ge", "Ge", "Ge", "Ge", "Ge", "Ge", "Ge", "Ge", "Ge", "Ge", "Ge", "Ge", "Ge", "Ge", "Ge", "Ge", "Ge", "Ge", "Ge", "Ge", "Ge", "Ge", "Ge", "Ge", "Ge", "Ge", "Ge", "Ge", "Ge", "Ge", "Ge", "Ge", "Ge", "Ge", "Ge", "Ge", "Ge", "Ge", "Ge", "Ge", "Ge", "Ge", "Ge", "Ge", "Ge", "Ge", "Ge", "Ge", "Ge", "Ge", "Ge", "Ge", "Ge", "Ge", "Ge", "Zn", "Se", "Zn", "Se", "Zn", "Se", "Zn", "Se", "Zn", "Se", "Zn", "Se", "Zn", "Se", "Zn", "Te", "Zn", "Se", "Zn", "Se", "Zn", "Se", "Zn", "Te", "Zn", "Se", "Zn", "Se", "Zn", "Se", "Zn", "Te", "Zn", "Se", "Zn", "Se", "Zn", "Se", "Zn", "Se", "Zn", "Se", "Zn", "Se", "Zn", "Se", "Zn", "Te", "Zn", "Se", "Zn", "Se", "Zn", "Se", "Zn", "Te", "Zn", "Se", "Zn", "Se", "Zn", "Se", "Zn", "Te"], "positions_A": [[7.994, 0.02, 1.096], [7.988, 1.571, 2.999], [1.998, 2.978, 3.01], [1.999, 4.283, 0.948], [7.991, 0.144, 4.997], [7.991, 1.562, 6.994], [1.998, 2.974, 7.014], [1.998, 4.38, 5.012], [7.991, 0.146, 8.99], [7.991, 1.555, 10.987], [1.997, 2.968, 11.012], [1.998, 4.385, 9.013], [7.991, 0.159, 12.99], [7.986, 1.44, 15.068], [1.997, 2.83, 14.9], [1.997, 4.396, 13.008], [7.992, 5.666, 1.118], [7.988, 7.236, 3.002], [1.998, 8.642, 3.04], [1.998, 9.926, 0.973], [7.99, 5.795, 4.991], [7.991, 7.208, 6.993], [1.998, 8.62, 7.025], [1.998, 10.034, 5.037], [7.99, 5.796, 8.99], [7.991, 7.203, 10.987], [1.997, 8.615, 11.007], [1.998, 10.034, 9.016], [7.989, 5.808, 12.991], [7.987, 7.101, 15.061], [1.997, 8.488, 14.876], [1.997, 10.049, 12.993], [3.993, 0.02, 1.096], [3.999, 1.571, 2.999], [5.993, 2.985, 3.042], [5.994, 4.277, 0.982], [3.995, 0.144, 4.997], [3.995, 1.562, 6.994], [5.993, 2.972, 7.025], [5.993, 4.383, 5.035], [3.995, 0.146, 8.99], [3.994, 1.555, 10.987], [5.992, 2.966, 11.007], [5.993, 4.385, 9.016], [3.993, 0.159, 12.99], [3.998, 1.44, 15.068], [5.992, 2.836, 14.878], [5.992, 4.397, 12.994], [3.995, 5.666, 1.118], [3.999, 7.236, 3.002], [5.993, 8.652, 3.026], [5.994, 9.923, 0.944], [3.996, 5.795, 4.991], [3.995, 7.208, 6.993], [5.993, 8.619, 7.021], [5.993, 10.035, 5.031], [3.995, 5.796, 8.99], [3.994, 7.203, 10.987], [5.992, 8.616, 11.011], [5.993, 10.034, 9.015], [3.995, 5.808, 12.991], [3.996, 7.101, 15.061], [5.992, 8.498, 14.89], [5.992, 10.052, 12.998], [0.005, 11.264, 16.956], [0.021, 1.292, 19.035], [1.996, 2.72, 19.044], [1.996, 4.136, 17.02], [-0.002, 0.044, 21.121], [0.019, 1.291, 23.208], [1.997, 2.726, 23.146], [1.997, 4.088, 21.097], [0.005, 5.607, 16.931], [0.017, 6.865, 19.038], [1.996, 8.27, 18.921], [1.996, 9.782, 16.993], [0.085, 5.593, 21.125], [0.013, 6.888, 23.198], [1.997, 8.296, 23.214], [1.996, 9.737, 21.064], [3.988, 11.264, 16.956], [3.972, 1.292, 19.035], [5.991, 2.633, 18.921], [5.991, 4.138, 16.982], [3.995, 0.044, 21.121], [3.975, 1.291, 23.208], [5.992, 2.647, 23.22], [5.992, 4.083, 21.07], [3.987, 5.607, 16.931], [3.975, 6.865, 19.038], [5.991, 8.234, 18.944], [5.992, 9.778, 17.022], [3.909, 5.593, 21.125], [3.982, 6.888, 23.198], [5.992, 8.278, 23.207], [5.992, 9.734, 21.066], [0.013, 11.142, 25.187], [0.02, 1.285, 27.178], [1.999, 2.722, 27.191], [1.998, 4.085, 25.171], [0.001, 0.024, 29.272], [0.019, 1.356, 31.352], [1.999, 2.866, 31.395], [1.998, 4.081, 29.236], [0.008, 5.475, 25.189], [0.014, 6.883, 27.187], [1.998, 8.29, 27.106], [1.998, 9.736, 25.164], [0.086, 5.577, 29.271], [0.016, 6.943, 31.35], [1.999, 8.411, 31.51], [1.999, 9.721, 29.259], [3.982, 11.142, 25.187], [3.977, 1.285, 27.178], [5.994, 2.643, 27.105], [5.993, 4.093, 25.166], [3.997, 0.024, 29.272], [3.978, 1.356, 31.352], [5.994, 2.768, 31.513], [5.993, 4.069, 29.26], [3.987, 5.475, 25.189], [3.983, 6.883, 27.187], [5.993, 8.274, 27.112], [5.993, 9.739, 25.163], [3.911, 5.577, 29.271], [3.981, 6.943, 31.35], [5.994, 8.387, 31.484], [5.994, 9.723, 29.25]]}, "run_times": ["r²SCAN+rVV10 relaxation of a strained layer in VASP, 2 runs (4 to 32 atoms): 65 to 1,204 s each on 16 vCPUs (AMD EPYC, Intel Xeon).", "r²SCAN and HSE06 levels of a strained layer in VASP, 2 runs (4 to 32 atoms): 246 to 1,413 s each on 16 vCPUs (AMD EPYC, Intel Xeon).", "r²SCAN levels of a strained layer, without and with spin–orbit coupling, in VASP, 2 runs (4 to 32 atoms): 62 to 681 s each on 16 vCPUs (Intel Xeon).", "r²SCAN relaxation of the superlattice in VASP (128 atoms): 3,856 s on 60 vCPUs (AMD EPYC)."]}